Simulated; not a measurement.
{"formula": "C8H17N3O4S2", "space_group": "P2_1", "property": "effective masses", "method": {"name": "r²SCAN+rVV10 without spin–orbit coupling or phonons, as the bare bands' conductivity masses, averaged over each edge's carriers at 300 K", "program": "The DFT code and BoltzTraP2 26.3.1"}, "notes": ["A carrier's mass is the harmonic mean over directions.", "The distance to the next band is the least at one k-point, among the states within 0.1 eV of the edge.", "Values are capped at 50 mₑ. A heavier mass is only rough, and the interpolation's noise can make it far too light.", "Coordinates of k are in the reciprocal axes of the conventional cell.", "The remaining notes are on the crystal's structure and ground state.", "In a crystal of molecules, the gap in r²SCAN+rVV10 was typically 35 to 45% narrower than by G₀W₀ in our tests."], "caution": "Some of these results are doubtful; see the notes after them.", "structure": {"cell": {"a": 5.944, "b": 13.812, "c": 7.747, "beta": 106.34}, "sites": [["C", "2a", 0.0695, 0, 0.2561], ["C", "2a", 0.0895, 0.4592, 0.6398], ["C", "2a", 0.0996, 0.1989, 0.8953], ["C", "2a", 0.124, 0.3997, 0.1946], ["C", "2a", 0.1695, 0.4519, 0.059], ["C", "2a", 0.1962, 0.9015, 0.0328], ["C", "2a", 0.237, 0.8185, 0.7617], ["C", "2a", 0.4034, 0.6328, 0.4824], ["H", "2a", -0.0241, 0.1501, 0.9311], ["H", "2a", 0.0414, 0.0776, 0.2324], ["H", "2a", 0.0197, 0.2322, 0.7652], ["H", "2a", 0.0449, 0.494, 0.5082], ["H", "2a", 0.0641, 0.3813, 0.6202], ["H", "2a", 0.1185, 0.7714, 0.6658], ["H", "2a", 0.1596, 0.2542, 0.9982], ["H", "2a", 0.2529, 0.9884, 0.3281], ["H", "2a", 0.2333, 0.3806, 0.3265], ["H", "2a", 0.2735, 0.4739, 0.7081], ["H", "2a", 0.2146, 0.6375, 0.4232], ["H", "2a", 0.3115, 0.8718, 0.6899], ["H", "2a", 0.3255, 0.4886, 0.0492], ["H", "2a", 0.37, 0.8865, 0.1171], ["H", "2a", 0.3738, 0.776, 0.8529], ["H", "2a", 0.4481, 0.6405, 0.6283], ["H", "2a", 0.4706, 0.5647, 0.4458], ["O", "2a", 0.2098, 0.2228, 0.5049], ["O", "2a", 0.2717, 0.0519, 0.7611], ["O", "2a", 0.424, 0.8173, 0.4168], ["O", "2a", 0.477, 0.1072, 0.0663], ["N", "2a", 0.0335, 0.9523, 0.0811], ["N", "2a", 0.1045, 0.8686, 0.8665], ["N", "2a", 0.4913, 0.7088, 0.1861], ["S", "2a", 0.3497, 0.1331, 0.8826], ["S", "2a", 0.4575, 0.2275, 0.6024]], "relaxed_in": "r²SCAN+rVV10", "starting_structure": "a measured one from the Crystallography Open Database"}, "values": {"electron_mass_mₑ": 8.6, "electron_masses_by_direction_mₑ": {"at 2° from a": 3.2, "along b": 42, "at 2° from the normal to the ab plane": "over 50"}, "electron_density_of_states_mass_mₑ": 8.8, "effective_density_of_conduction_states_at_300_K_per_cm3": 6.5e+20, "conduction_bottom_at": "zone-boundary point k = (0.5, 0, −0.5)", "distance_to_the_next_conduction_band_eV": 0.0, "hole_mass_mₑ": 6.6, "hole_masses_by_direction_mₑ": {"along a": 2.3, "normal to the ab plane": "over 50", "along b": "over 50"}, "hole_density_of_states_mass_mₑ": 11, "effective_density_of_valence_states_at_300_K_per_cm3": 9e+20, "valence_top_at": "Γ", "distance_to_the_next_valence_band_eV": 0.0}, "ground_state": {"method": "r²SCAN+rVV10", "program": "dft", "energy_above_hull_meV_per_atom": 205, "magnetic_order": "none"}, "notes_on_the_results": {"notes": ["Electrons, whose edge lies at the zone-boundary point k = (0.5, 0, −0.5): 3.21 mₑ at 2° from a, 41.6 along b and 81 at 2° from the normal to the ab plane, with a harmonic mean of 8.63. Their density-of-states mass, with all bands and valleys, is 8.75 mₑ. At the edge's own wavevector, the next band lies 0.03 eV higher. Among the states within 0.1 eV of the edge, that vertical distance falls to zero.", "Holes, whose edge lies at Γ: 2.29 mₑ along a, over 110 normal to the ab plane and over 110 along b, with a harmonic mean of 6.60. Their density-of-states mass, with all bands and valleys, is 10.9 mₑ. At the edge's own wavevector, the next band lies 0.01 eV lower. Among the states within 0.1 eV of the edge, that vertical distance falls to zero.", "HSE06 puts the valence top at zone-boundary point k = (0.5, 0, −0.5), so the holes' masses may differ from these.", "The remaining notes are on the crystal's structure and ground state.", "Its volume ends 5% smaller than in the measured structure from which it began. The calculation leaves out thermal and zero-point expansion."], "on_the_method": {"known_error": "We have no test on crystals of molecules or on bands as narrow as its electrons' and holes', whose masses depend strongly on the functional, and whose real carriers often hop as small polarons."}}, "run_times": {"this_property": ["r²SCAN+rVV10 single point with band energies, 5 runs (68 atoms, 20 k-points): from 43 s (bands at 33 k-points) to 2.7 min (bands at 320 k-points) on 16 vCPUs (Intel Xeon), summing to 8.9 min.", "BoltzTraP2, band interpolation and Boltzmann transport (68 atoms, 8 bands, 395 irreducible k-points): 3 s on 4 vCPUs (AMD EPYC).", "Together these used 2.4 vCPU-hours."]}}